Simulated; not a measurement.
{"formula": "Sc3GaC", "space_group": "Pm-3m", "property": "Seebeck coefficient against doping and temperature", "of": {"carriers": "holes"}, "method": {"name": "Boltzmann equation at a constant relaxation time, on r²SCAN's bands with spin–orbit coupling", "program": "The DFT code and BoltzTraP2 26.3.1", "known_error": "In our tests on six undoped semimetals at 300 K, it had the wrong sign in four, and missed the measured coefficients by 9 to 177 μV/K. In later tests with the DFT code on ScAs and WSi₂, whose bands overlap by over 1 eV, it had the right signs, and missed their small coefficients by up to 7 μV/K. Our only test on a doped crystal whose bands overlap by over 0.1 eV in r²SCAN was Cu₃SbSe₄, which is really a semiconductor, and there it missed measured coefficients by up to 340 μV/K."}, "notes": ["BoltzTraP2 interpolated the bands from 85 k-points that symmetry leaves distinct, and misses further points near the edges by about 2 meV.", "Each mass is that of one parabolic band with as many holes and the same conductivity or Seebeck coefficient. Those are of the holes alone, and count the undoped crystal's own among them.", "While one sign of carrier conducts, the coefficient depends on how the relaxation time changes with energy, and not on its length. The second set of values has scattering in proportion to the density of states, which in doped crystals missed measurements by more, nearly always falling short, and sometimes had the wrong sign. Among undoped semimetals it had the measured sign in CoSi, NbP, NbAs, TaAs and ScAs, but on r²SCAN's bands not in Fe₂VAl.", "Doping only moves the Fermi level in the static crystal's bands, which is crude at 10²¹ per cm³. Phonon drag and polarons are left out, and whether the crystal can be so doped or so heated isn't calculated."], "caution": "Some of these results are doubtful; see the notes after them.", "structure": {"cell": {"a": 4.467}, "sites": [["Sc", "3c", 0, 0.5, 0.5], ["Ga", "1a", 0, 0, 0], ["C", "1b", 0.5, 0.5, 0.5]], "relaxed_in": "r²SCAN", "starting_structure": "a calculated one from the Materials Project"}, "values": {"net_doping_per_cm3": [1e+18, 1e+19, 1e+20, 1e+21], "seebeck_coefficient_microvolt_per_K": {"300 K": [-34, -31, -1, 55], "600 K": [-21, -19, 8, 97], "900 K": [-10, -8, 10, 110]}, "seebeck_coefficient_with_scattering_by_density_of_states_microvolt_per_K": {"300 K": [21, 21, 21, -23], "600 K": [11, 11, 11, -14], "900 K": [-3, -2, -2, -7]}, "conductivity_over_relaxation_time_1e18_per_ohm_m_s": {"300 K": [9.5, 9.4, 8.7, 28], "600 K": [13, 13, 12, 27], "900 K": [18, 18, 18, 27]}, "undoped_seebeck_coefficient_microvolt_per_K": {"300 K": -34, "600 K": -22, "900 K": -10}, "undoped_seebeck_coefficient_with_scattering_by_density_of_states_microvolt_per_K": {"300 K": 21, "600 K": 11, "900 K": -3}, "undoped_conductivity_over_relaxation_time_1e18_per_ohm_m_s": {"300 K": 9.5, "600 K": 13, "900 K": 18}, "undoped_carriers_of_each_sign_per_cm3": {"300 K": 8.5e+19, "600 K": 1.6e+20, "900 K": 2.9e+20}, "fermi_level_below_the_valence_band_top_eV": {"300 K": [0.09, 0.09, 0.12, 0.31], "600 K": [0.1, 0.1, 0.13, 0.28], "900 K": [0.1, 0.1, 0.12, 0.25]}, "conductivity_mass_in_electron_masses": {"300 K": [0.62, 0.62, 0.65, 1.0], "600 K": [0.75, 0.75, 0.78, 1.1], "900 K": [0.96, 0.96, 0.98, 1.2]}, "seebeck_mass_in_electron_masses": {"300 K": [0.74, 0.74, 0.76, 1.9], "600 K": [0.98, 0.99, 1.0, 1.9], "900 K": [1.4, 1.4, 1.5, 2.0]}, "highest_power_factor_over_relaxation_time_1e10_W_per_m_K2_s": {"300 K": 8.5, "600 K": 25, "900 K": 32}, "doping_at_that_power_factor_per_cm3": {"300 K": 1e+21, "600 K": 1e+21, "900 K": 1e+21}, "seebeck_coefficient_at_that_power_factor_microvolt_per_K": {"300 K": 55, "600 K": 97, "900 K": 110}, "overlap_of_these_bands_eV": 0.16}, "ground_state": {"method": "r²SCAN", "program": "dft", "energy_above_hull_meV_per_atom": 0, "magnetic_order": "none"}, "notes_on_the_results": {"notes": ["The undoped crystal's own electrons and holes change the coefficient by 10 μV/K or more up to 10²⁰ per cm³ at 300 K, up to 10²⁰ at 600 K and up to 10²¹ at 900 K, and the second set's often at heavier doping and lower temperature too. Those values, of which some even have their sign reversed, hang on the overlap, and on giving electrons and holes the same relaxation time. r²SCAN can close a real gap. HSE06 gives these bands no gap.", "The bands have an overlap of 0.16 eV, against an overlap of 0.17 eV without spin–orbit coupling. A narrow gap or an overlap can change much with the method, and these results with it.", "Within 0.3 eV of their top, the valence bands have maxima at Γ (one valley).", "If the real crystal has a gap, even HSE06 may leave it too narrow or closed, since the structure was relaxed without one, which can move the bonds that set it.", "The undoped values hang on the overlap, and the coefficient above all on the assumption that electrons and holes have the same relaxation time. At 300 and 600 K the two sets disagree even in its sign, so the bands alone don't settle it.", "The highest power factor is sought among the dopings of 10¹⁷ to 10²¹ per cm³ that give the coefficient the carriers' own sign, and leave the Fermi level within 0.5 eV of the overlap. At 300, 600 and 900 K it is still rising at one of those limits. At 300 and 600 K its coefficient is under 100 μV/K in size, so the carriers' own conduction of heat would leave a poor thermoelectric.", "The remaining notes are on the crystal's structure and ground state.", "The ground state's bands, in r²SCAN, touch or overlap only slightly, and that functional can close a real gap."]}, "run_times": {"this_property": ["r²SCAN+SOC single point with band energies, 3 runs (5 atoms, 9×9×9 k-mesh): from 13 s (bands at 6 k-points) to 15 s (bands at 35 k-points) on 4 vCPUs (AMD EPYC), summing to 43 s.", "r²SCAN+SOC single point with band energies (5 atoms, 9×9×9 k-mesh, bands at 40 k-points): 6 s on 16 vCPUs (AMD EPYC).", "BoltzTraP2, band interpolation and Boltzmann transport (5 atoms, 8 bands, 85 irreducible k-points): 15 s on 4 vCPUs (AMD EPYC).", "BoltzTraP2, band interpolation and search for valleys (5 atoms, 8 bands, 85 irreducible k-points): 12 s on 4 vCPUs (AMD EPYC).", "Together these used 6.3 vCPU-minutes."]}}